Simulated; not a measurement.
{"formula": "Y3PtAu2", "space_group": "P4/mmm", "property": "electric field gradients and quadrupole couplings", "method": {"name": "r²SCAN", "program": "dft", "known_error": "In our tests on 74 crystals, 83 quadrupole couplings of various elements lay typically 10% from the measured ones, and within 25% four times in five, though small ones can be far off."}, "notes": ["Spin–orbit coupling is left out, which can move the gradients at and beside Pt and Au. In our tests it moved some heavy elements' by next to nothing, and Bi's in Bi₂Se₃ by over half."], "caution": "Some of these results are doubtful; see the notes after them.", "structure": {"cell": {"a": 3.545, "c": 10.692}, "sites": [["Y", "1a", 0, 0, 0], ["Y", "2g", 0, 0, 0.3412], ["Pt", "1d", 0.5, 0.5, 0.5], ["Au", "2h", 0.5, 0.5, 0.1686]], "relaxed_in": "r²SCAN", "starting_structure": "a calculated one from the Alexandria database"}, "values": {"sites": null}, "ground_state": {"method": "r²SCAN", "program": "dft", "energy_above_hull_meV_per_atom": 58, "magnetic_order": "none"}, "notes_on_the_results": {"notes": ["The gradients are for atoms at rest. Vzz is the tensor's principal value of largest size, in 10²¹ V/m², and η its asymmetry. C_Q is the size of eQVzz/h, for ¹⁹⁷Au, which has spin 3/2 and Q = +547 mb (Stone, IAEA, INDC(NDS)-0833, 2021). A site's number counts its element's sites in the structure's order. None is given as a value, since a gradient at Au didn't settle.", "The gradient at Au didn't settle, since its Vzz of about +0.47 changes by 0.23 on a coarser mesh of k-points.", "Vzz at other sites: Y1 −0.79, Y2 +0.53, Pt −1.76. Vzz at Pt is unsure, since it changes much with the k-points.", "At another element's site that isn't called unsure, a coarser mesh of k-points may change the gradient by up to a quarter, or by 0.04 × 10²¹ V/m² where it is small."]}, "run_times": {"this_property": ["r²SCAN single point with electric field gradients (6 atoms, 2,890 k-points, 800 eV cutoff): 24 s on 16 vCPUs (Intel Xeon).", "r²SCAN single point with electric field gradients (6 atoms, 1,296 k-points, 800 eV cutoff): 38 s on 4 vCPUs (AMD EPYC).", "Together these used 8.9 vCPU-minutes."]}}